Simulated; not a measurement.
{"material": "amorphous SiO₂/largely crystalline HfO₂ with an oxide layer of 75% Pr and 25% Sc", "family": "dipole layers between amorphous silica and largely crystalline hafnia", "design": {"dopant": "Pr", "codopant": "Sc", "share": 25}, "added_cations_1e14_per_cm2": {"Pr": 5.44, "Sc": 1.81}, "method": "Learned potentials made this structure. NEP89 quenched the two films, and PET-MAD relaxed them, and then, with every mass set to 25 u, melted the middle of the stack at 5000 K, held it at 3200 K for 4.5 ps, cooled it to 1400 K in 9 ps and then to 100 K, and relaxed it. r²SCAN in our DFT code at 500 eV (PAW, Γ point, dipole correction) then relaxed it for up to 12 steps, towards 0.12 eV/Å. Atoms tagged 0 stayed where the potentials put them, and those tagged 2 moved as one body. The undoped stacks' and crystalline oxides' values were calculated beforehand in our DFT code, with the same PAW files. A threshold shift is the vacuum step of a blank, which is the same stack with a layer of HfO₂, less this stack's. The learned potential is poor for open 4f shells, so it melted La in place of Pr, and only the DFT relaxation tells the two apart. There Pr is trivalent, with its 4f electrons held in the core, so their levels are left out of the gap.", "check_against_measurements": "This method missed its check: for six elements, differences between mean shifts were 0.32 V off, where 0.25 was allowed and predicting no change gives 0.44. That supports a large change's direction, and not its size. The other quantities are unchecked. No measured shift was compared for Pr. Measured with Sc alone, in other stacks: −0.05 V for a whole film of its oxide, with fixed charge taken out (Adachi et al., ECS Transactions 11(4), 157, 2007).", "limits": "There is no silicon channel, gate metal or fixed charge, and the layer was put at the interface by hand. The potentials have no explicit long-range electrostatics. PET-MAD's energies favour large dipoles more than r²SCAN's do, so it probably exaggerates differences between layers. The slab's free faces can set its gap. The melt's height is fixed by an assumed volume for each oxide, which the added thickness mostly repeats.", "note": "This is one small glass. Its step scatters from glass to glass by 0.6 to 1.2 V, depending on the layer, so only the mean of many is a prediction. A state's shares are as our DFT code divides it among the atoms, and another division would give other shares.", "caution": "Some of these results are doubtful; see the notes after them.", "zero_of_the_shifts": "The blank only adds HfO₂ to HfO₂, which should shift nothing, yet its vacuum step lies 0.26 ± 0.05 V from that of the stack with no layer, for an unknown cause. So the zero of these shifts is unsure by about that much, and those from the blank were mostly more negative than the measured ones.", "threshold_shift_of_all_cells_V": {"mean": -0.651, "standard_error": 0.072, "cells": 128, "mean_from_the_stack_with_no_layer": -0.387}, "r2SCAN": {"vacuum_step_hafnia_less_silica_eV": -1.509, "slab_gap_eV": 3.734, "highest_filled_state_shares": {"Si": 0.03, "O": 0.95, "Hf": 0.0, "Pr": 0.01, "Sc": 0.0}, "lowest_empty_state_shares": {"Si": 0.0, "O": 0.4, "Hf": 0.6, "Pr": 0.0, "Sc": 0.0}, "threshold_shift_V": -0.274, "largest_force_left_eV_per_angstrom": 0.118, "dopants": {"Pr": {"effective_coordination_number": 5.99, "oxygen_bond_angstrom": 2.42, "share_of_its_oxygens_on_Si": 0.43, "share_of_its_oxygens_on_Hf": 0.61}, "Sc": {"effective_coordination_number": 4.3, "oxygen_bond_angstrom": 2.032, "share_of_its_oxygens_on_Si": 0.44, "share_of_its_oxygens_on_Hf": 0.33}}, "Si_O_Si_bridges": 42, "oxygens_on_one_Si": 12, "O_O_bonds": 0}, "structure_from_the_learned_potentials": {"cell_angstrom": [10.5, 10.5, 30.0], "elements": "Si Si Si O O Si O Si O O O O O Si O Si O Si O O O Si O O Si O O O O O Si Si Si O Si Si O Si O O O O Si O Si O O O O O Si Si O O O Si Si O O O Si O O Si O O O O O O O O O O Hf O Hf Hf Hf O O Hf O O O O O O Hf Hf O Hf Hf O O Hf Hf O O Hf Hf Hf O O O Hf O Hf O Hf Hf O O O O O Hf O O Hf O O O O O O O O O O Hf O O O O O Hf O O Hf O O O Hf O O Pr Sc O Pr Pr O O Sc O Pr Pr O O O O O Pr O", "tags": "01111111100001010101110111110010001100111110011111000000000100001001011121112222112112211221212212122121211122121112112211112121121122212122222111111111111111111111", "positions_angstrom": [[6.223, 4.49, 6.833], [6.312, 4.696, 9.827], [8.252, 3.039, 11.356], [1.472, 7.652, 15.94], [7.832, 6.789, 14.748], [1.307, 5.636, 11.137], [1.02, 4.87, 9.733], [0.777, 4.82, 13.953], [0.535, 4.867, 12.334], [4.187, 0.811, 6.183], [7.568, 8.087, 6.285], [6.368, 3.982, 8.361], [7.666, 4.291, 6.086], [3.941, 9.524, 14.594], [9.73, 7.758, 7.766], [2.7, 6.875, 15.292], [4.166, 2.169, 8.377], [6.938, 9.728, 15.626], [9.373, 4.705, 8.02], [7.461, 9.387, 14.13], [7.389, 0.564, 16.4], [3.327, 0.196, 11.876], [4.89, 8.663, 6.638], [9.913, 5.189, 14.725], [8.335, 8.038, 13.803], [7.154, 6.032, 10.34], [7.928, 7.458, 12.336], [6.631, 8.977, 10.806], [3.679, 10.112, 8.476], [10.27, 10.38, 7.493], [6.931, 9.436, 9.286], [9.988, 9.17, 8.507], [6.169, 7.696, 7.094], [6.127, 0.39, 8.658], [6.736, 7.373, 11.239], [4.038, 6.363, 10.724], [9.416, 6.224, 5.736], [9.2, 7.764, 6.231], [9.461, 3.432, 10.268], [2.88, 5.591, 11.558], [4.23, 10.127, 13.113], [0.919, 7.214, 10.984], [1.892, 8.336, 10.273], [8.571, 9.499, 9.184], [10.389, 3.931, 9.032], [4.763, 5.191, 9.886], [8.622, 1.542, 11.743], [6.79, 3.457, 10.756], [3.22, 7.466, 9.81], [9.863, 8.35, 14.228], [9.216, 4.729, 6.39], [3.746, 9.859, 6.856], [6.428, 7.874, 8.717], [5.076, 3.48, 6.228], [2.205, 9.547, 6.316], [0.645, 10.102, 6.16], [0.906, 2.618, 6.491], [0.977, 9.071, 9.127], [0.717, 1.18, 5.688], [5.181, 7.043, 11.666], [3.995, 2.358, 6.757], [5.842, 6.102, 6.795], [2.51, 2.918, 6.365], [4.596, 0.791, 9.139], [4.359, 0.738, 10.719], [0.59, 2.769, 8.111], [10.373, 3.712, 5.814], [2.402, 9.449, 11.315], [10.183, 8.895, 5.465], [5.298, 9.514, 15.561], [2.071, 5.751, 14.264], [3.672, 7.895, 14.456], [9.679, 4.662, 22.713], [8.05, 3.118, 15.731], [7.898, 4.947, 18.897], [4.375, 5.985, 20.836], [0.93, 0.527, 23.006], [6.178, 8.435, 24.103], [2.674, 3.188, 24.105], [6.178, 9.909, 22.714], [2.499, 3.472, 18.733], [9.878, 2.103, 20.412], [6.178, 1.936, 22.52], [0.996, 0.773, 20.792], [2.758, 0.777, 18.775], [4.426, 1.892, 24.478], [0.928, 1.897, 24.478], [4.5, 3.247, 20.338], [6.125, 1.95, 20.33], [9.678, 3.19, 24.105], [2.68, 9.912, 22.719], [9.467, 7.39, 20.494], [6.175, 3.187, 24.105], [4.412, 8.559, 20.825], [0.928, 7.145, 24.479], [9.681, 8.44, 24.107], [4.301, 9.891, 19.28], [2.679, 1.939, 22.52], [7.732, 8.451, 20.275], [4.428, 0.525, 23.005], [4.426, 5.773, 22.998], [7.817, 4.665, 14.488], [6.181, 7.185, 22.516], [2.5, 8.764, 19.119], [7.924, 1.892, 24.476], [0.99, 10.147, 18.803], [5.993, 5.886, 18.849], [2.68, 2.15, 20.318], [7.929, 7.142, 24.472], [0.928, 5.778, 23.002], [6.022, 7.359, 20.31], [0.924, 4.339, 24.532], [7.85, 5.924, 20.81], [2.649, 5.979, 18.904], [10.435, 0.874, 14.874], [4.427, 4.333, 24.526], [0.914, 4.789, 19.122], [0.898, 6.294, 20.823], [9.684, 1.941, 22.522], [2.679, 8.437, 24.105], [5.878, 0.708, 18.77], [7.871, 5.45, 16.987], [7.567, 8.579, 16.645], [8.002, 1.093, 20.757], [7.926, 4.334, 24.528], [10.043, 1.201, 18.598], [9.681, 9.912, 22.718], [9.639, 6.326, 18.831], [1.025, 3.343, 20.703], [6.177, 4.659, 22.713], [2.771, 7.256, 20.438], [9.508, 3.766, 19.34], [4.43, 7.14, 24.472], [2.677, 7.189, 22.518], [9.689, 7.191, 22.519], [4.389, 0.747, 20.878], [7.927, 5.774, 23.001], [10.249, 9.048, 19.865], [2.675, 4.661, 22.716], [7.928, 0.523, 23.005], [4.43, 9.582, 24.53], [7.927, 9.584, 24.531], [0.93, 9.587, 24.535], [4.224, 4.635, 18.885], [8.378, 3.915, 12.743], [5.566, 8.477, 18.586], [0.162, 1.713, 12.809], [0.72, 9.59, 15.305], [3.665, 6.026, 16.262], [5.909, 6.737, 16.432], [9.807, 6.85, 16.472], [1.155, 3.315, 14.401], [4.954, 3.86, 17.244], [6.353, 2.345, 16.715], [2.637, 10.186, 15.244], [8.048, 10.002, 18.517], [10.192, 2.642, 16.398], [0.025, 9.5, 17.181], [5.88, 4.935, 14.693], [5.15, 2.033, 15.311], [0.5, 4.679, 17.202], [6.966, 3.164, 18.982], [3.904, 3.735, 15.069], [2.317, 1.347, 12.3]]}, "structure_after_r2SCAN": {"cell_angstrom": [10.5, 10.5, 30.0], "elements": "Si Si Si O O Si O Si O O O O O Si O Si O Si O O O Si O O Si O O O O O Si Si Si O Si Si O Si O O O O Si O Si O O O O O Si Si O O O Si Si O O O Si O O Si O O O O O O O O O O Hf O Hf Hf Hf O O Hf O O O O O O Hf Hf O Hf Hf O O Hf Hf O O Hf Hf Hf O O O Hf O Hf O Hf Hf O O O O O Hf O O Hf O O O O O O O O O O Hf O O O O O Hf O O Hf O O O Hf O O Pr Sc O Pr Pr O O Sc O Pr Pr O O O O O Pr O", "tags": "01111111100001010101110111110010001100111110011111000000000100001001011121112222112112211221212212122121211122121112112211112121121122212122222111111111111111111111", "positions_angstrom": [[6.223, 4.49, 6.833], [6.281, 4.69, 9.821], [8.208, 3.056, 11.354], [1.246, 7.632, 16.004], [7.571, 6.891, 14.635], [1.288, 5.624, 11.142], [1.033, 4.859, 9.732], [0.575, 4.888, 13.967], [0.506, 4.824, 12.32], [4.187, 0.811, 6.183], [7.568, 8.087, 6.285], [6.368, 3.982, 8.361], [7.666, 4.291, 6.086], [3.838, 9.424, 14.583], [9.73, 7.758, 7.766], [2.468, 6.805, 15.438], [4.166, 2.169, 8.377], [6.851, 9.746, 15.551], [9.373, 4.705, 8.02], [7.398, 9.464, 14.057], [7.216, 0.605, 16.324], [3.314, 0.173, 11.888], [4.89, 8.663, 6.638], [9.683, 5.354, 14.585], [8.218, 8.085, 13.716], [7.124, 6.029, 10.308], [7.931, 7.512, 12.229], [6.57, 8.999, 10.782], [3.679, 10.112, 8.476], [10.27, 10.38, 7.493], [6.925, 9.453, 9.278], [9.988, 9.17, 8.507], [6.169, 7.696, 7.094], [6.127, 0.39, 8.658], [6.703, 7.386, 11.18], [4.016, 6.354, 10.734], [9.416, 6.224, 5.736], [9.2, 7.764, 6.231], [9.446, 3.463, 10.273], [2.862, 5.577, 11.579], [4.15, 9.91, 13.072], [0.905, 7.205, 11.006], [1.865, 8.339, 10.291], [8.571, 9.499, 9.184], [10.389, 3.931, 9.032], [4.729, 5.188, 9.876], [8.621, 1.567, 11.716], [6.741, 3.441, 10.744], [3.202, 7.478, 9.848], [9.74, 8.323, 14.189], [9.216, 4.729, 6.39], [3.746, 9.859, 6.856], [6.428, 7.874, 8.717], [5.076, 3.48, 6.228], [2.205, 9.547, 6.316], [0.645, 10.102, 6.16], [0.906, 2.618, 6.491], [0.977, 9.071, 9.127], [0.717, 1.18, 5.688], [5.169, 7.03, 11.666], [3.995, 2.358, 6.757], [5.842, 6.102, 6.795], [2.51, 2.918, 6.365], [4.596, 0.791, 9.139], [4.342, 0.712, 10.722], [0.59, 2.769, 8.111], [10.373, 3.712, 5.814], [2.304, 9.503, 11.308], [10.183, 8.895, 5.465], [5.224, 9.465, 15.483], [1.897, 5.784, 14.286], [3.608, 7.758, 14.699], [9.157, 4.762, 22.536], [7.789, 3.15, 15.632], [7.406, 4.984, 18.668], [3.867, 6.061, 20.665], [0.408, 0.627, 22.829], [5.656, 8.536, 23.926], [2.152, 3.289, 23.928], [5.656, 10.01, 22.537], [1.939, 3.51, 18.491], [9.386, 2.191, 20.277], [5.656, 2.037, 22.343], [0.495, 0.841, 20.637], [2.286, 0.836, 18.609], [3.904, 1.992, 24.301], [0.406, 1.998, 24.301], [4.02, 3.342, 19.97], [5.611, 2.041, 20.102], [9.156, 3.291, 23.928], [2.158, 10.012, 22.542], [8.92, 7.452, 20.315], [5.653, 3.288, 23.928], [3.942, 8.625, 20.643], [0.406, 7.246, 24.302], [9.159, 8.54, 23.93], [3.817, 9.92, 19.109], [2.157, 2.04, 22.343], [7.174, 8.487, 20.095], [3.906, 0.626, 22.828], [3.904, 5.874, 22.822], [7.584, 4.736, 14.446], [5.659, 7.286, 22.339], [1.982, 8.828, 19.015], [7.402, 1.993, 24.299], [0.532, 10.218, 18.703], [5.473, 5.854, 18.567], [2.229, 2.25, 20.113], [7.407, 7.243, 24.295], [0.406, 5.879, 22.825], [5.491, 7.352, 20.081], [0.402, 4.44, 24.355], [7.299, 5.986, 20.599], [2.077, 6.033, 18.737], [10.359, 0.87, 14.641], [3.905, 4.434, 24.349], [0.374, 4.839, 18.983], [0.371, 6.375, 20.675], [9.162, 2.042, 22.345], [2.157, 8.538, 23.928], [5.427, 0.703, 18.624], [7.473, 5.502, 16.759], [7.401, 8.606, 16.619], [7.501, 1.174, 20.592], [7.404, 4.435, 24.351], [9.556, 1.295, 18.455], [9.159, 10.012, 22.541], [9.143, 6.39, 18.672], [0.564, 3.402, 20.54], [5.655, 4.759, 22.536], [2.267, 7.282, 20.268], [8.971, 3.888, 19.357], [3.908, 7.241, 24.295], [2.155, 7.289, 22.341], [9.167, 7.292, 22.342], [3.886, 0.842, 20.697], [7.405, 5.874, 22.824], [9.662, 9.125, 19.647], [2.153, 4.762, 22.54], [7.406, 0.624, 22.828], [3.908, 9.682, 24.353], [7.405, 9.684, 24.354], [0.408, 9.688, 24.358], [3.65, 4.675, 18.379], [8.267, 3.945, 12.734], [5.0, 8.443, 18.35], [0.202, 1.885, 12.684], [0.57, 9.599, 15.186], [3.371, 5.862, 16.415], [5.612, 6.905, 16.249], [9.467, 6.93, 16.376], [0.955, 3.39, 14.449], [4.398, 3.529, 16.977], [6.039, 2.313, 16.472], [2.534, 10.089, 15.196], [7.636, 10.135, 18.501], [9.857, 2.486, 16.275], [-0.247, 9.659, 16.988], [5.627, 4.988, 14.564], [5.049, 1.97, 14.92], [-0.093, 4.656, 17.092], [6.537, 3.171, 18.725], [3.714, 3.668, 14.739], [2.409, 1.385, 12.39]]}, "notes_on_the_results": {"known_limit": "Where our DFT code holds a lanthanide's 4f shell in the core, it uses pslibrary's PAW files with an added f projector. That projector was set by agreement with VASP, so a repeat in VASP isn't wholly independent. "}, "run_times": ["melt and quench of 2 cells with the learned potential PET-MAD, 64 runs (164 atoms): 2,229 to 6,141 s each on 4 vCPUs (AMD EPYC, Intel Xeon).", "r²SCAN relaxation in our DFT code, 128 runs (164 atoms): 141 to 1,591 s each on 16 vCPUs (AMD EPYC, Intel Xeon).", "HSE06 single point in our DFT code, 4 runs (164 atoms): 401 to 1,098 s each on 16 vCPUs (AMD EPYC, Intel Xeon)."]}